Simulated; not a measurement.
{"material": "anatase TiO₂ with 1 La for Ti and 1 V for Ti in 8 formula units, in the lowest arrangement found, stress-free", "wanted": "its permittivity, soft modes and gap, as a capacitor's dielectric", "series": ["anatase TiO₂ with 1 M for Ti and 1 V for Ti in 8 formula units, in the lowest arrangement found, stress-free: M changes", "anatase TiO₂ with 1 La for Ti in 8 formula units, made neutral, in the lowest arrangement found, stress-free: what makes it neutral changes", "anatase TiO₂ with 1 La for Ti and 1 M for Ti in 8 formula units, in the lowest arrangement found, stress-free: M changes", "anatase TiO₂ with n times 1 La for Ti and 1 V for Ti, in the lowest arrangement found, stress-free: the share changes"], "method": "Plane-wave PAW DFT in VASP 6.6.1 (a patched build, r10 and r13), at 0 K and without spin, in a neutral periodic cell, Ti₆LaVO₁₆. It has a cutoff of 600 eV, mostly the GW potentials, a correction for Pulay stress, and 8 k-points, moved a quarter of a step off Γ. The learned potential PET-MAD relaxed all 3 distinct arrangements of the added and missing atoms. It then searched for distortions from 40 shaken starts, and PBEsol relaxed its lowest 3 minima and went on from the lowest. As the cell repeats, its added La and V atoms form endless sheets of sites under 4 Å apart. Each functional relaxed the atoms and the lattice itself, and went on downhill wherever a vibration at Γ was unstable, alone or with a strain, whose stiffness was taken from the learned potential. So only distortions with this cell's period were tried. PBEsol had put another form of the anatase cell, with 2.6% less volume, within 15 meV per formula unit of its own, so r²SCAN+rVV10 and the LDA then relaxed it too. That gave no minimum of this phase over 0.5 meV per formula unit below the one that each functional already had, which may be such a form itself. Force constants are by central differences: along all 69 directions in PBEsol, and along the soft and polar ones (18 in r²SCAN+rVV10 and 21 in the LDA) in the others, with PBEsol's between the rest. Optical permittivities and Born charges are by perturbation theory, which VASP doesn't have for meta-GGAs. So each permittivity that is labelled r²SCAN+rVV10 has that functional's structure and forces, but PBEsol's optical part and Born charges on that structure. For fields of 1 MV/cm, the atoms are relaxed at fixed strain under the field's forces on their zero-field Born charges, with the symmetry that the field leaves. Gaps are on a finer mesh through Γ. A hybrid's is for the r²SCAN+rVV10 structure, as PBEsol's gap there plus the hybrid's change from it on a coarse mesh. The dielectric-dependent hybrid is PBE0 with its share of exact exchange set to 1 over PBEsol's mean optical permittivity there.", "definitions": "Permittivities are relative and at fixed strain, for one domain with classical ions at 0 K, and have no part from moving walls, hopping defects or carriers. a, b and c are the conventional axes of the ideal anatase structure, as this cell deforms them. Where it shears them, values along a, b and c are along the three perpendicular directions that lie nearest to them. A mean is a third of the trace. A numerical range is for every force constant being 0.1 eV/Å² stiffer or softer, and a permittivity is given as over a value where a direction that carries a dipole is too flat to resolve. The permittivity between two fields is the change in electric displacement over the change in field, each applied to the relaxed cell. An axis's soft mode is the lowest transverse vibration that gives at least a tenth of the ions' permittivity along it, or else the one that gives most. Where several give about a tenth, a slight change in the forces can change which that is. A negative frequency is an imaginary one. A polar distortion is one that allows a polarisation which the ions on their ideal sites wouldn't, and may be only a dopant's off-centring. Shifts are from the nearest ideal sites, less the anions' mean shift. Their polarisation has no part from the electrons, and includes that of the atoms that move around a dopant or vacancy, which isn't ferroelectricity. Space groups hold within 0.012 Å, and coordinations are Hoppe's effective ones. A cell's framework is the bonds of the cations on Ti's sites, up to 1.3 times each one's mean length. The cell counts as its phase while it keeps most of the ideal framework's bonds, gains few others, and keeps roughly its shape, so it may be tilted, distorted, or rebuilt around a dopant.", "known_errors": ["Against measurements, where the first method is judged by marks that were set beforehand. In these checks alone, a cell with any polar distortion counts as having a 1/ε of 0, since none of the measured crystals is ferroelectric.", "1/ε of rutile, anatase, SnO₂ and GeO₂ at room temperature, in r²SCAN+rVV10, PBEsol and the LDA: 7 values are off by a mean 27%, 31% and 21%, or with signs −23%, −31% and −19% (mark 20%). That misses.", "1/ε of rutile, titanates and BaZrO₃ under 50 K, in r²SCAN+rVV10, PBEsol and the LDA: 6 values are off by a mean 32%, 49% and 31%, or with signs −27%, −49% and −2.7% (mark 20%). That misses.", "1/ε between undoped oxides or their axes, in r²SCAN+rVV10, PBEsol and the LDA: 20 changes are off by 23%, 24% and 26% of their mean size (mark 50%); the sign is right in 20, 20 and 20 of 20 (mark 80%). That passes. Scored again afterwards, with each polar cell's own permittivity: 20 changes are off by 24%, 26% and 26% of their mean size; the sign is right in 20, 19 and 20 of 20.", "1/ε with doping or alloying, in rutile, perovskites and MgO, where Al in rutile has only a sign, in r²SCAN+rVV10, PBEsol and the LDA: 7 changes are off by 132%, 122% and 136% of their mean size (mark 50%); the sign is right in 8, 5 and 7 of 10 (mark 80%). That misses. Scored again afterwards, with each polar cell's own permittivity: 7 changes are off by 62%, 72% and 63% of their mean size; the sign is right in 8, 6 and 7 of 10.", "SrTiO₃'s permittivity between ±1 MV/cm at room temperature, from a fit that is probably extrapolated, and which of two directions in rutile a field lowers more, in r²SCAN+rVV10, PBEsol and the LDA: 1 value is off by 39%, 54% and 17%, or with signs 39%, 54% and 17% (mark 30%); the sign is right in 1, 1 and 1 of 1 (mark 100%). That misses.", "Undoped oxides' soft modes at room temperature, in r²SCAN+rVV10, PBEsol and the LDA: 11 values are off by a mean 17%, 27% and 15%, or with signs −14%, −27% and −9% (mark 15%). That misses.", "Undoped oxides' lattice constants at room temperature, in r²SCAN+rVV10, PBEsol and the LDA: 12 values are off by a mean 0.2%, 0.3% and 1.2%, or with signs −0.2%, −0.3% and −1.2% (mark 0.5%). That passes.", "Undoped oxides' optical permittivity, which for the first method is PBEsol's on its structure, in r²SCAN+rVV10, PBEsol and the LDA: 7 values are off by a mean 15%, 16% and 15%, or with signs 15%, 16% and 15% (mark 10%). That misses.", "Undoped oxides' gaps, mostly optical ones, in HSE06, the dielectric-dependent hybrid, r²SCAN+rVV10, PBEsol and the LDA: 18 values are off by a mean 8%, 6%, 29%, 42% and 40%, or with signs −2.6%, 3.0%, −29%, −42% and −40% (mark 10%); 11 changes are off by 38%, 20%, 38%, 48% and 43% of their mean size (mark 50%); the sign is right in 10, 11, 10, 9 and 10 of 11 (mark 80%). That passes.", "A ferroelectric cell's permittivity is that of one frozen domain. So a dopant or strain that makes it more polar can lower it here, and yet raise it at room temperature, by bringing the Curie point nearer. No such permittivity has a check against measurements.", "A finer k-mesh moved a soft mode's force constant by up to 0.1 eV/Å² in rutile, anatase and SrTiO₃, which is about 3% of a permittivity of 100, and 30% of one of 1,000. Equivalent axes can differ by as much. Four cases were repeated whole on finer meshes, which moved their gaps by under 1%.", "In the first 63 repeats in Quantum ESPRESSO, with other potentials, PBEsol's 1/ε differed by a median 3%. Soft crystals differed more: KTaO₃'s permittivity was about 330 here and 2,500 there, and BaO's 109 and 75.", "A doped cell is one arrangement, and not an average over them. So the arrangement, and the cell's shape, can decide the sign of a change, and of a trend with the share.", "The learned potential slightly favours polar forms. Of the first 135 cells that were searched again from another seed, two ended lower, by 1 and 4 meV per formula unit. "], "doubts": ["Some of these results are doubtful; see the notes after them."], "static_permittivity_along_a_b_c": {"PBEsol": [320, 34.9, 24.2], "LDA": [66.4, 42.6, 22.2]}, "mean_static_permittivity": {"PBEsol": 126, "LDA": 43.7}, "principal_static_permittivities": {"PBEsol": [22.3, 36.2, 321], "LDA": [21.4, 43.3, 66.4]}, "optical_permittivity_along_a_b_c": {"PBEsol": [6.13, 6.12, 5.45], "LDA": [6.26, 6.39, 5.6]}, "along a (the most polarisable axis in PBEsol)": {"static_permittivity's_numerical_range": {"PBEsol": [190, "no upper bound"], "LDA": [62.3, 72.9]}, "permittivity_between_fields_of_±1_MV_per_cm": {"PBEsol": 79.1, "LDA": 58.2}, "polarisation_gained_in_each_field_uC_per_cm2": {"PBEsol": [5.95, 7.88], "LDA": [5.07, 5.07]}, "energy_stored_in_each_field_J_per_cm3": {"PBEsol": [2.34, 2.41], "LDA": [2.36, 2.36]}}, "soft_mode_along_a_b_c_per_cm": {"PBEsol": [29, 289, 204], "LDA": [75, 80, 205]}, "its_share_of_the_ions'_permittivity": {"PBEsol": [0.89, 0.16, 0.15], "LDA": [0.34, 0.16, 0.21]}, "the_cell's_lowest_and_highest_optical_vibration_per_cm": {"PBEsol": [29, 871]}, "gap_eV": {"PBEsol": 1.98, "LDA": 1.86, "HSE06": 3.47, "dielectric-dependent hybrid": 3.48}, "dielectric-dependent_hybrid's_share_of_exact_exchange": 0.169, "space_group": {"r²SCAN+rVV10": "Cm, with a polar distortion", "PBEsol": "P1, with a polar distortion", "LDA": "Cm, with a polar distortion"}, "a_b_c_A": {"PBEsol": [3.817, 3.719, 10.556], "LDA": [3.783, 3.685, 10.413]}, "angles_deg": {"PBEsol": [91.5, 90.0, 90.0], "LDA": [90.2, 90.0, 90.0]}, "volume_per_formula_unit_A3": {"PBEsol": 37.45, "LDA": 36.29}, "mean_polar_shift_of_Ti_along_a_b_c_A": {"PBEsol": [0.005, -0.062, 0.056], "LDA": [0.0, -0.053, 0.03]}, "polarisation_of_the_ions'_shifts_by_formal_charges_uC_per_cm2": {"PBEsol": 8.3, "LDA": 8.3}, "changes": {"from": "anatase TiO₂, stress-free", "1000 over the mean static permittivity": {"PBEsol": -11.4, "LDA": 0.5, "methods_agree_on_the_sign": "no"}, "the permittivity between fields of ±1 MV/cm along the most polarisable axis": {"PBEsol": 16.5, "LDA": 5.1, "methods_agree_on_the_sign": "yes"}, "the gap, in eV": {"PBEsol": -0.16, "LDA": -0.25, "HSE06": -0.22, "dielectric-dependent hybrid": -0.02, "methods_agree_on_the_sign": "too close to tell"}}, "notes_on_the_results": {"doubts": ["In r²SCAN+rVV10 and PBEsol a vibration that carries a dipole is so soft that the static permittivity along a (the most polarisable axis in PBEsol) is uncertain by more than 20%.", "The functionals differ more than twofold on the static permittivity along a (the most polarisable axis in PBEsol).", "The functionals end in different space groups, which adds to their differences.", "In r²SCAN+rVV10, PBEsol and the LDA the cell is polar, so its permittivity may be a frozen ferroelectric's, and far from that at room temperature."]}, "run_times": ["a search with the learned potential PET-MAD (24 atoms): 107 s on 16 vCPUs (Intel Xeon).", "PBEsol relaxation in VASP, 5 runs (24 atoms): 282 to 1,314 s each on 16 vCPUs (AMD EPYC).", "PBEsol forces on displaced atoms in VASP, 6 runs (24 atoms): 1,300 to 1,696 s each on 16 vCPUs (AMD EPYC).", "r²SCAN+rVV10 relaxation in VASP, 3 runs (24 atoms): 630 to 1,471 s each on 16 vCPUs (AMD EPYC).", "PBEsol permittivity and Born charges by perturbation theory in VASP, 2 runs (24 atoms): 1,209 s each on 16 vCPUs (AMD EPYC).", "r²SCAN+rVV10 forces on displaced atoms in VASP, 3 runs (24 atoms): 1,172 to 2,074 s each on 16 vCPUs (AMD EPYC).", "LDA relaxation in VASP, 2 runs (24 atoms): 219 to 464 s each on 16 vCPUs (AMD EPYC).", "LDA forces on displaced atoms in VASP, 3 runs (24 atoms): 135 to 940 s each on 16 vCPUs (AMD EPYC).", "r²SCAN+rVV10 relaxation under constant forces in VASP (24 atoms): 1,382 s on 16 vCPUs (Intel Xeon).", "r²SCAN+rVV10 levels on a fine mesh in VASP (24 atoms): 954 s on 16 vCPUs (AMD EPYC).", "PBEsol relaxation under constant forces in VASP, 2 runs (24 atoms): 369 to 441 s each on 16 vCPUs (AMD EPYC, Intel Xeon).", "PBEsol levels on a fine mesh in VASP, 2 runs (24 atoms): 368 to 609 s each on 16 vCPUs (AMD EPYC).", "LDA permittivity and Born charges by perturbation theory in VASP (24 atoms): 825 s on 16 vCPUs (AMD EPYC).", "LDA relaxation under constant forces in VASP (24 atoms): 210 s on 16 vCPUs (Intel Xeon).", "LDA levels on a fine mesh in VASP (24 atoms): 364 s on 16 vCPUs (AMD EPYC).", "HSE06 single point in VASP (24 atoms): 1,030 s on 32 vCPUs (AMD EPYC).", "dielectric-dependent hybrid single point in VASP (24 atoms): 597 s on 32 vCPUs (AMD EPYC)."]}